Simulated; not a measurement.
{"formula": "Y2O3", "space_group": "Ia-3", "property": "point defect", "of": {"defect": "Ho on Y's site", "site": ["Y", "24d", 0.2826, 0, 0.25]}, "method": {"name": "r²SCAN supercell at one k-point, searched from several starting structures in PBEsol, corrected for its size, and set against HSE06's band edges, with the energies of the states that are stable or nearly so from a larger supercell of 160 atoms, with the 4f electrons of Ho held in the core, as many as Ho³⁺ has", "program": "VASP 6.6.1, with our DFT code for the band edges and the permittivity, and pydefect 0.10.1 for the correction", "known_error": "This sort of defect wasn't checked systematically, but donors' levels deeper than 0.1 eV were 0.4 eV from measured ones on average, and anion vacancies' 0.6 eV; any level at which the 4f shell of Ho gains or loses an electron is missing, and so is any charge that needs one; formation energies were 0.5 eV off for Schottky and Frenkel pairs, nearly all in halides, and a like calculation of neutral oxygen vacancies was 0.8 eV off; those tests had no larger supercell."}, "notes": ["The 4f electrons of Ho are held in the core, so any band edge, level or trapping that they would bring is left out.", "O₂ is taken as no richer than at 1000 K and 1 bar, and all else is at 0 K.", "The remaining notes are on the crystal's structure and ground state.", "The gap in r²SCAN is typically 20 to 30% too narrow, by our tests."], "caution": "Some of these results are doubtful; see the notes after them.", "structure": {"cell": {"a": 10.61}, "sites": [["Y", "8a", 0, 0, 0], ["Y", "24d", 0.2826, 0, 0.25], ["O", "48e", 0.0983, 0.1408, 0.6299]], "relaxed_in": "r²SCAN", "starting_structure": "a measured one from the Crystallography Open Database"}, "values": {"host_band_gap_eV": 5.65, "stable_charges": [0], "further_charges_may_be_stable": true, "transition_levels": [], "formation_energy_with_fermi_level_at_valence_band_top_eV": {"0": 0.1}, "formation_energy_with_fermi_level_in_mid_gap_eV": 0.1, "growth_for_these_energies": {"favours_the_defect": "most", "chemical_potentials_from_elements_at_0_K_eV": {"Ho": -0.19, "Y": 0.0}, "in_equilibrium_with": ["solid Ho₁₁Y₅O₂₄ (structure by analogy)"]}}, "ground_state": {"method": "r²SCAN", "program": "our DFT code", "energy_above_hull_meV_per_atom": 0, "magnetic_order": "none"}, "notes_on_the_results": {"notes": ["Charges from +2 to −2 were calculated, in a supercell of 80 atoms whose images lie 10.6 Å apart. There, at one mean-value k-point, away from Γ, VASP relaxed 42 defect structures with PBEsol, and then, with r²SCAN, the best at each charge that the defect held. A relaxation stops, often at its first step in the second functional, once it is predicted to gain under 4 meV more in the first or 8 meV in the second, and that gain is counted. One that runs out of steps may have up to 50 meV left. The size correction (after Kumagai and Oba) uses a static permittivity of 12.8. Each of two sites of Y had its own search through the charges. The numbers here are for the site Y2, on which the defect costs least in r²SCAN, to within 0.1 eV, in mid-gap.", "Aligned by the mean electrostatic potential, HSE06's valence-band top lies 0.74 eV below r²SCAN's, and its conduction-band bottom 0.24 eV above r²SCAN's, whose gap is 4.67 eV with the supercell's settings. Unless it is said below, a deep level stays put while those edges move, so its depth changes by that edge's shift.", "With r²SCAN, VASP also relaxed the states that are stable or nearly so in a larger supercell, of 160 atoms whose images lie 15.0 Å apart, and corrected them likewise. That changed their energies by +0.07 eV at +2, +0.01 eV at +1 with the hole trapped, 0.00 eV at 0, −0.01 eV at −1 and +0.02 eV at −2. The results include those changes, while the structures, the relaxation that follows a capture and any other state's energy are the first cell's. Counting from the valence-band top, the first cell alone gave (+2/+1) unsettled at 0.22 eV; (+1/0) at 0.55 eV; (0/−1) at 5.50 eV. Not all of that is settled.", "The charges' crossing (+2/0) lies 0.35 eV above the valence-band top.", "At a charge of 0, it has 6 O at 2.24 to 2.33 Å, where Y had 6 O at 2.25 to 2.33 Å. At a charge of −1, with one unpaired electron and 74% of the atoms' spin on three Y and one Ho, it has 6 O at 2.22 to 2.37 Å, where Y had 6 O at 2.25 to 2.33 Å. At a charge of +2, it has 6 O at 2.21 to 2.25 Å, where Y had 6 O at 2.25 to 2.33 Å, and 2 O atoms have moved 0.8 Å off their sites. At a charge of +1 the defect has the localised hole. 61% of its orbital is on one O, with 9% on another O nearby. The first O's bond to Ho, of 2.24 Å, lengthens by 0.04 Å, and its 3 bonds to Y, of 2.27 to 2.34 Å, lengthen by between 0.08 and 0.23 Å.", "The following capture's numbers are only for information, and aren't settled, since the energy of one of its two charges isn't. At a charge of +1 the defect can capture an electron from the conduction-band bottom, which frees 5.11 eV. The atoms then move, by 2.4 amu^½ Å in mass-weighted distance, and give 1.03 eV to phonons, so the emission peaks at 4.08 eV. Of that relaxation, 0.33 eV is the correction for the cell's size, mostly for the ions' polarisation beyond it. The motion and its forces are only those within the cell. By the forces that set off that motion, the phonons' mean energy is 47 meV, and so the Huang–Rhys factor is 22. That makes the band 0.52 eV wide at half its height in the cold, and 0.61 eV at 300 K. The two states' parabolas cross 4.0 eV up, which is the classical barrier to capture without light. Any error in HSE06's gap passes into these energies.", "The levels on the other site are only for information, and are from r²SCAN's energies in the first supercell, counted from HSE06's valence-band top. On Y1 it costs 0.02 eV more in mid-gap, and has (+1/0) at 0.52 eV; (0/−1) at 5.48 eV.", "At a charge of −1, but for the move of the conduction-band bottom to HSE06's, electrons are bound hardly more deeply than in the perfect crystal, if at all, and may lie on the host. So that charge isn't counted. A hole traps itself beside it by 0.54 eV, and in the perfect crystal by 0.51 eV, so the defect hardly binds it, and the energy and levels at a charge of +1 aren't counted. Whether a charge more positive than 0 is stable isn't known, since that turns on an energy that this method can't give. Whether a charge more negative than 0 is stable isn't known, since that turns on an energy that this method can't give.", "These numbers aren't settled, and are only for information. With the Fermi level at the valence-band top, the formation energy came out at −0.60 eV at a charge of +2, −0.45 eV at +1, 5.58 eV at −1 and 11.48 eV at −2. A localised carrier's energy is from an orbital of the distorted cell without it, and moves with its band edge from r²SCAN to HSE06. Counted from the valence-band top, the runs put the level (+2/+1) at 0.15 eV, the level (+1/0) at 0.54 eV and the level (0/−1) at 5.49 eV.", "An electron that might trap itself beside it wasn't sought. This Ho has no valence electron left to give once the defect's charge is 0, so at +2 the further holes are on the host's atoms, some of which may have formed a new bond. Only the nearest neighbours are listed, so longer bonds may be left out. An element's sites are numbered in the order in which the structure lists them. HSE06 often makes so wide a gap too narrow, by a few tenths of an eV or, in the widest, by over 2 eV, so levels may lie further from one edge or both than is given, and one just inside the true gap may be missed. The edges' error also passes into the formation energies of charged states, and of those with a shallow or localised carrier.", "The remaining notes are on the crystal's structure and ground state.", "Only estimates put some other structures of this formula higher, so one may still be lower. They rest partly on a stored DFT result in ABINIT's r²SCAN, shifted by a fit to the scale of our DFT code's r²SCAN, and partly on structures that a learned potential relaxed, and DFT didn't."]}, "run_times": {"this_property": ["Our DFT code, r²SCAN single point (40 atoms, 3×3×3 k-mesh): 11 s on 4 vCPUs (Intel Xeon 6975P-C).", "Our DFT code, HSE06 single point with band energies (40 atoms, 2×2×2 k-mesh, bands at 2 k-points): 1.7 min on 16 vCPUs (AMD EPYC).", "Our DFT code, r²SCAN single point with band energies (40 atoms, 32 k-points, bands at 4 k-points): 79 s on 4 vCPUs (AMD EPYC 7R43).", "Our DFT code, r²SCAN DFPT Γ-point phonons, permittivity and Born charges with their ground state (40 atoms, 3×3×3 k-mesh, further k-points of its own for the field's response): 6 s on one H100 GPU.", "pydefect, finite-size charge corrections, 59 runs: 2 to 4 s each on 4 vCPUs, summing to 2.4 min.", "Its runs, timed or not, include those on the perfect crystal, and any on an element, but not those behind its hull of competing phases."]}}